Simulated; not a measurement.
{"formula": "Ca2MgSi2O7", "space_group": "P-42_1m", "property": "the elastic constants, and the bulk, shear and Young's moduli", "method": {"name": "small strains, starting from the crystal as relaxed in r²SCAN", "program": "our DFT code", "run_in": "r²SCAN", "as_run": ["Our DFT code strained the relaxed crystal, in r²SCAN."], "in_general": "The cell is strained slightly along each independent direction, its atoms are relaxed, and the elastic constants are read from the stresses, in the ground state's own method and magnetic order. The moduli are Hill's means for a dense polycrystal at 0 K. They say how a perfect crystal gives at first, and nothing of when it yields or breaks. Our DFT code, VASP or ABINIT gives the forces and stresses, and our own scripts fit the constants to them. Outside our DFT code they also relax the atoms, and they correct VASP's stress for its cutoff."}, "notes": ["Our DFT code strained the relaxed crystal, in r²SCAN."], "structure": {"cell": {"a": 7.821, "c": 4.984}, "sites": [["Ca", "4e", 0.1682, 0.6682, 0.4956], ["Mg", "2a", 0, 0, 0], ["Si", "4e", 0.3591, 0.8591, 0.0689], ["O", "2c", 0, 0.5, 0.8143], ["O", "4e", 0.3582, 0.8582, 0.7477], ["O", "8f", 0.0819, 0.1847, 0.7812]], "relaxed_in": "r²SCAN", "starting_structure": "a calculated one from the Materials Project"}, "values": {"bulk_modulus_in_GPa": 97, "shear_modulus_in_GPa": 40, "Young's_modulus_in_GPa": 107}, "notes_on_the_results": {"notes": ["Elastic constants in GPa (atoms relaxed under strains of about 1%, x along a and y in the plane of a and b): C₁₁ = 158, C₁₂ = 88.9, C₁₃ = 54.3, C₃₃ = 164, C₄₄ = 28.6, C₆₆ = 63.5.", "A polycrystal, by Hill's mean: bulk modulus 97.0 GPa, shear modulus 40.5 GPa, Young's modulus 107 GPa, Poisson's ratio 0.32."]}, "run_times": {"this_calculation": ["Our DFT code, r²SCAN relaxation in a fixed cell for the elastic constants, 5 runs (24 atoms, 72 k-points): from 15 s (3 steps) to 1.8 min (7 steps) on 16 vCPUs (AMD EPYC), summing to 5.4 min."]}}